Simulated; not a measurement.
{"fragment": "CHC", "formula": "C2H", "covered_by": "N*, 4 in the cell, or 3.9 a nm²", "face": "Ir(111)", "about": "Part of a network of reactions for the thermal atomic layer deposition of Ir on itself. The slab was cut from the crystal at rev-vdW-DF2's lattice (a = 3.859 Å), and is 11.1 Å thick, with its lowest 67% of atoms held. In rev-vdW-DF2's tests of this slab with Cl, CO and an adatom, a finer k-mesh than the energies' moved an energy of adsorption by up to 0.02 eV (1.0%), a wider cell (where the site was the same) by 0.05 eV (2.3%), and more held layers by 0.06 eV (2.9%), where the percentages are of those energies' mean size.", "method": "Plane-wave PAW DFT in our DFT code. rev-vdW-DF2 made the structures and vibrations, from starts that learned potentials proposed, and r²SCAN+rVV10, optB88-vdW and RPBE are single points on those structures. optB88-vdW is close kin to rev-vdW-DF2, so their agreement shows little. RPBE has no dispersion, so it binds large fragments too weakly, to the slab and to each other. A star marks what is adsorbed. Energies are electronic, with no zero-point energy unless they say so. PET-MAD ran with D3 dispersion. The slab is Ir96, with its lowest 64 atoms held, in a cell of 1.03 nm² by 27.5 Å, with a dipole correction. Its k-mesh is 2×2 shifted for structures and 3×3 shifted for energies, which are extrapolated from a Gaussian smearing of 0.2 eV. Each energy had a search for lower electronic states. rev-vdW-DF2's also tested for a magnet, and the other methods have spin only where it found one. In a bond or a structure the slab's atoms are marked (s) and the layer's (l), and z is from the slab's highest atom under the layer alone. Atoms count as bonded within 1.22 times the sum of their covalent radii plus 0.1 Å, and hollows of different stacking aren't told apart. Wavenumbers are with the slab held still, so by the reduced mass the stretch of a bond to one of its atoms is too low, by up to about half where that atom is much the lighter. The layer is held still too, so the stretch of a heavy atom's bond to one of its light atoms can be several times too low. The layer's copies are spectators, and whatever the equation names is added to them. Every structure has that same count, which stay whole on the slab but are arranged anew, and its energy is taken against the layer alone, as its own search arranged it, which needn't be the lowest way. What is added can squeeze the spectators into the rest of a small cell, which can cost more than on a wide face at this coverage. Only a metal atom that is added, bare or in a complex, may bond to spectators, and not if one of its ligands is their like. Any other bond to one counts as another species, and so as another step. Whether such a layer would form, or last at a process's temperature, isn't tested here.", "the_layer_alone_in_rev-vdW-DF2": {"copies_by_their_bonds": {"N to 3 Ir": 4}}, "known_errors": ["Against 9 binding energies of H, O and small molecules on Ru, Rh and Ir, derived from measurements, the mean absolute error was 0.33 eV (29% of the mean size) in rev-vdW-DF2, 0.49 (43%) in r²SCAN+rVV10, 0.33 (29%) in optB88-vdW and 0.29 (25%) in RPBE. In rev-vdW-DF2, all of them were too strong. RPBE's error is mostly that of NH₃ and two alkanes, which it binds too weakly or not at all. In rev-vdW-DF2, 7 differences between them of over 0.2 eV (0.61 on average) were 25% off, and 100% had the right sign. So rev-vdW-DF2 missed our pass mark (0.2 eV and 25%, with differences under 50% off and 85% right in sign). Trends between faces are barely tested. No measured case had a halogen, a precursor or a large ligand, or was on Mo or a compound.", "That check is of clean faces. Among spectators only two values were checked, water's binding among O on Ru and CO's barrier to burning among O on Rh (with 0.44 of a layer, against the measured 0.5), and the mean absolute error was 0.18 eV (20% of the mean size) in rev-vdW-DF2, 0.33 (37%) in r²SCAN+rVV10, 0.18 (21%) in optB88-vdW and 0.27 (30%) in RPBE. These are too few for a pass.", "A lower arrangement may exist. A fragment that is no step's reactant has seldom had such a start.", "Of 161 random states and tops on covered faces, a search twice as long from another seed found one lower by over 0.1 eV for 29 (18%), by 1.12 eV at most, and only a higher one for 25. It found one for 1 of the 2 that had none.", "In 14 random cases with no spin in the narrower cells, VASP's r²SCAN+rVV10 gave the saddles' heights over their two ends within 0.008 eV of this program's on average (1.0% of their mean size), and 0.04 eV at worst."], "search": "The learned potential PET-MAD relaxed 72 starts, and then 32 changes to the lowest. Some were set aside, as it bonded to a spectator (3 starts). Another learned potential relaxed the lowest again. DFT relaxed 5 of the proposed structures.", "reaction": "2 CH4(g) → CHC* + 3.5 H2(g)", "its_energy_eV": {"covered": {"rev-vdW-DF2": 3.06, "r²SCAN+rVV10": 3.19, "optB88-vdW": 3.17, "RPBE": 3.79, "range": "0.73 eV, 22% of their mean size (0.13 eV without RPBE)", "signs": "agree"}, "clean": {"rev-vdW-DF2": 2.51, "r²SCAN+rVV10": 2.61, "optB88-vdW": 2.62, "RPBE": 3.21}}, "rise_from_the_clean_face_eV": {"rev-vdW-DF2": 0.55, "r²SCAN+rVV10": 0.58, "optB88-vdW": 0.55, "RPBE": 0.58, "range": "0.03 eV, 5% of their mean size (0.03 eV without RPBE)", "signs": "agree"}, "in_rev-vdW-DF2": {"bonded": "C to 3 Ir; C to 2 Ir", "bonded_on_the_clean_face": "C to 3 Ir; C to 2 Ir", "bonds_to_the_slab_Å": {"C1–Ir(s)": [1.91, 2.21, 2.24], "C2–Ir(s)": [2.16, 2.18]}, "own_bonds_Å": {"C1–C2": 1.34, "C2–H3": 1.09}, "bader_charge_e": -0.38, "bader_charges_e": {"C1": -0.32, "C2": -0.21, "H3": 0.16}, "work_function_eV": {"the_layer_alone": 5.93, "with_it": 5.57}, "wavenumbers_cm-1": "220 269 289 425 533 716 877 1449 3162", "to_the_nearest_spectators_Å": ["C2–N(l) 3.33", "C1–N(l) 3.91", "C1–N(l) 4.13"], "structure_Å": "C1 0.00 0.00 1.35; C2 -1.11 -0.67 1.71; H3 -1.63 -0.99 2.61; Ir(s) -0.29 -1.75 0.02; Ir(s) -1.71 0.57 0.02; Ir(s) 1.12 0.71 -0.02; N(l) -3.04 -3.32 1.11; N(l) 3.79 -0.94 1.09; N(l) -1.56 3.82 1.14"}, "run_times": ["a search for a fragment's layers with the learned potential PET-MAD (116 atoms): 1,474 s on 16 vCPUs (AMD EPYC).", "anneals by molecular dynamics, and relaxations with a learned potential, and not DFT (100 atoms): 90 s on one shared H100.", "relaxations with a learned potential, and not DFT, 2 runs (100 to 103 atoms): 1 s each on one shared H100.", "rev-vdW-DF2 relaxation of a slab in our DFT code, 9 runs (100 to 103 atoms): 60 to 273 s each on 16 vCPUs (AMD EPYC, Intel Xeon).", "rev-vdW-DF2 single point on a slab in our DFT code, with a search for lower electronic states, 3 runs (100 to 103 atoms): 98 to 525 s each on 16 vCPUs (AMD EPYC, Intel Xeon).", "a search for a fragment's poses with the learned potential PET-MAD (99 atoms): 126 s on 16 vCPUs (AMD EPYC).", "a search for a fragment's poses among spectators with the learned potential PET-MAD (103 atoms): 191 s on 16 vCPUs (Intel Xeon).", "r²SCAN+rVV10 single point on a slab in our DFT code, with a search for lower electronic states, 2 runs (100 to 103 atoms): 194 to 292 s each on 16 vCPUs (AMD EPYC).", "optB88-vdW single point on a slab in our DFT code, with a search for lower electronic states, 2 runs (100 to 103 atoms): 56 to 89 s each on 16 vCPUs (AMD EPYC).", "RPBE single point on a slab in our DFT code, with a search for lower electronic states, 2 runs (100 to 103 atoms): 61 to 90 s each on 16 vCPUs (AMD EPYC).", "rev-vdW-DF2 force constants of an adsorbate by finite differences in our DFT code (103 atoms): 868 s on 16 vCPUs (Intel Xeon)."]}